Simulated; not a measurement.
{"material": "amorphous SiO₂/largely crystalline HfO₂ with an oxide layer of 50% Tb and 50% Ti", "family": "dipole layers between amorphous silica and largely crystalline hafnia", "design": {"dopant": "Tb", "codopant": "Ti", "share": 50}, "added_cations_1e14_per_cm2": {"Tb": 3.63, "Ti": 3.63}, "method": "Learned potentials made this structure. NEP89 quenched the two films, and PET-MAD relaxed them, and then, with every mass set to 25 u, melted the middle of the stack at 5000 K, held it at 3200 K for 4.5 ps, cooled it to 1400 K in 9 ps and then to 100 K, and relaxed it. r²SCAN in our DFT code at 500 eV (PAW, Γ point, dipole correction) then relaxed it for up to 12 steps, towards 0.12 eV/Å. Atoms tagged 0 stayed where the potentials put them, and those tagged 2 moved as one body. The undoped stacks' and crystalline oxides' values were calculated beforehand in our DFT code, with the same PAW files. A threshold shift is the vacuum step of a blank, which is the same stack with a layer of HfO₂, less this stack's. The learned potential is poor for open 4f shells, so it melted Y in place of Tb, and only the DFT relaxation tells the two apart. There Tb is trivalent, with its 4f electrons held in the core, so their levels are left out of the gap.", "check_against_measurements": "This method missed its check: for six elements, differences between mean shifts were 0.32 V off, where 0.25 was allowed and predicting no change gives 0.44. That supports a large change's direction, and not its size. The other quantities are unchecked. No measured shift was compared for Tb. Measured with Ti alone, in other stacks: about +0.25 V for 1 nm of its oxide (Maeng et al., Applied Physics Letters 96, 082905, 2010).", "limits": "There is no silicon channel, gate metal or fixed charge, and the layer was put at the interface by hand. The potentials have no explicit long-range electrostatics. PET-MAD's energies favour large dipoles more than r²SCAN's do, so it probably exaggerates differences between layers. The slab's free faces can set its gap. The melt's height is fixed by an assumed volume for each oxide, which the added thickness mostly repeats.", "note": "This is one small glass. Its step scatters from glass to glass by 0.6 to 1.2 V, depending on the layer, so only the mean of many is a prediction. A state's shares are as our DFT code divides it among the atoms, and another division would give other shares.", "caution": "Some of these results are doubtful; see the notes after them.", "zero_of_the_shifts": "The blank only adds HfO₂ to HfO₂, which should shift nothing, yet its vacuum step lies 0.26 ± 0.05 V from that of the stack with no layer, for an unknown cause. So the zero of these shifts is unsure by about that much, and those from the blank were mostly more negative than the measured ones. This layer's mean shift is negative from the blank and positive from the stack with no layer, so the calculation doesn't show which way it moves a threshold.", "threshold_shift_of_all_cells_V": {"mean": -0.234, "standard_error": 0.068, "cells": 128, "mean_from_the_stack_with_no_layer": 0.031}, "r2SCAN": {"vacuum_step_hafnia_less_silica_eV": 0.153, "slab_gap_eV": 2.876, "highest_filled_state_shares": {"O": 0.95, "Si": 0.0, "Hf": 0.05, "Tb": 0.0, "Ti": 0.0}, "lowest_empty_state_shares": {"O": 0.19, "Si": 0.0, "Hf": 0.01, "Tb": 0.01, "Ti": 0.78}, "threshold_shift_V": -2.08, "largest_force_left_eV_per_angstrom": 0.102, "dopants": {"Tb": {"effective_coordination_number": 5.18, "oxygen_bond_angstrom": 2.267, "share_of_its_oxygens_on_Si": 0.47, "share_of_its_oxygens_on_Hf": 0.29}, "Ti": {"effective_coordination_number": 4.06, "oxygen_bond_angstrom": 1.853, "share_of_its_oxygens_on_Si": 0.2, "share_of_its_oxygens_on_Hf": 0.4}}, "Si_O_Si_bridges": 41, "oxygens_on_one_Si": 13, "O_O_bonds": 0}, "structure_from_the_learned_potentials": {"cell_angstrom": [10.5, 10.5, 29.0], "elements": "O O O O Si O O Si Si Si O O Si O O O O Si Si O O O O O Si Si O Si O O O O O Si Si Si O Si Si Si Si O O O O O O Si O O O O O O O O O O Si Si Si O O Si O O Si O O O Si O O O O O Hf O O Hf O O O O Hf O O O O O O O Hf O Hf O Hf O O Hf O O Hf Hf Hf Hf O Hf Hf O O Hf O O Hf O O O O O O Hf Hf O Hf O O O O O Hf Hf Hf O O Hf O Hf O O Hf O O O Tb O Tb O O O O O Ti O Ti O O O Ti O Tb Tb O O O Ti", "tags": "1011010000011000100100010110010101111111100011011001010111101110100100012111122221221221111122111222111211122112121221212111211212122222122112221111111111111111111111", "positions_angstrom": [[9.256, 4.461, 12.71], [8.428, 9.501, 7.366], [1.248, 2.406, 9.526], [1.1, 9.153, 12.477], [6.46, 1.243, 5.889], [7.771, 6.435, 11.806], [7.334, 5.438, 5.606], [0.918, 10.482, 6.404], [5.293, 10.36, 8.134], [8.407, 6.592, 6.065], [3.147, 2.494, 5.972], [7.958, 2.169, 17.822], [3.923, 8.282, 12.747], [2.041, 4.934, 5.943], [6.105, 4.55, 7.856], [6.341, 0.931, 7.482], [5.331, 10.418, 9.744], [0.314, 2.493, 8.216], [7.405, 8.448, 8.061], [1.994, 9.756, 10.062], [0.814, 1.424, 7.126], [8.409, 8.034, 5.234], [5.873, 8.886, 7.673], [4.517, 5.233, 10.043], [0.693, 5.272, 6.81], [6.728, 10.061, 10.507], [5.546, 9.678, 18.263], [3.574, 0.929, 6.018], [9.287, 2.164, 8.609], [5.496, 2.856, 9.755], [3.861, 0.274, 7.493], [1.824, 1.165, 11.823], [2.281, 0.068, 5.506], [0.671, 9.34, 9.21], [1.194, 8.199, 13.843], [9.804, 4.212, 18.997], [3.543, 5.281, 12.575], [0.655, 6.345, 9.618], [9.218, 1.228, 9.925], [8.708, 5.153, 11.362], [2.108, 10.1, 11.65], [7.872, 6.982, 7.557], [10.147, 10.115, 5.455], [5.003, 0.852, 5.22], [6.626, 9.956, 12.056], [0.19, 7.892, 9.684], [0.218, 3.897, 7.475], [6.782, 2.741, 10.741], [3.624, 9.868, 12.312], [9.927, 5.966, 6.039], [1.153, 6.205, 8.038], [3.874, 7.493, 11.334], [7.592, 0.254, 5.229], [2.842, 7.923, 13.908], [3.555, 4.084, 7.983], [7.572, 1.137, 10.212], [1.969, 6.007, 10.48], [7.771, 3.994, 10.559], [0.99, 2.378, 11.149], [6.264, 4.364, 6.224], [3.465, 5.917, 11.097], [9.947, 10.336, 9.662], [9.874, 5.524, 10.236], [4.898, 4.13, 8.897], [9.864, 1.932, 11.243], [6.743, 2.852, 5.775], [3.355, 4.049, 6.358], [1.359, 3.71, 11.841], [0.94, 9.397, 7.608], [4.732, 4.597, 5.669], [8.635, 9.6, 5.757], [7.469, 8.871, 9.668], [4.588, 9.502, 21.965], [5.834, 7.476, 20.052], [2.712, 4.252, 15.188], [3.16, 4.17, 20.073], [7.803, 5.847, 16.313], [7.357, 0.755, 23.725], [2.06, 9.5, 21.759], [0.817, 2.502, 23.347], [7.357, 7.758, 23.736], [0.482, 1.066, 16.747], [7.357, 4.251, 23.731], [4.914, 4.256, 23.773], [6.502, 2.365, 16.44], [4.914, 7.75, 23.776], [4.593, 2.504, 21.96], [8.692, 7.357, 19.861], [8.458, 0.938, 20.043], [8.566, 4.068, 20.087], [0.655, 4.557, 19.842], [9.511, 0.496, 14.335], [6.062, 2.503, 23.354], [9.836, 9.501, 21.968], [4.434, 4.113, 18.446], [6.084, 4.343, 19.568], [7.174, 2.453, 19.685], [4.915, 0.754, 23.776], [7.308, 6.011, 21.776], [6.061, 9.502, 23.357], [5.121, 3.937, 16.532], [3.268, 7.836, 20.101], [4.178, 0.535, 18.161], [0.812, 6.003, 23.35], [1.733, 2.532, 19.607], [1.665, 9.473, 19.66], [5.506, 2.109, 18.6], [3.474, 7.752, 22.245], [6.057, 6.003, 23.357], [2.946, 2.624, 17.874], [0.703, 0.803, 19.718], [8.721, 7.754, 22.258], [2.472, 1.299, 14.74], [7.307, 9.504, 21.772], [7.14, 6.147, 19.649], [4.591, 6.004, 21.957], [10.17, 4.256, 23.778], [4.686, 1.188, 16.263], [2.11, 7.756, 23.723], [0.101, 2.882, 14.585], [9.837, 6.006, 21.964], [2.061, 6.128, 19.569], [9.607, 0.763, 18.258], [3.222, 0.852, 20.007], [3.477, 4.254, 22.242], [6.502, 6.493, 17.649], [10.373, 2.796, 18.475], [2.064, 2.505, 21.759], [3.77, 6.019, 18.247], [2.111, 4.249, 23.716], [4.668, 7.919, 18.599], [3.479, 0.753, 22.242], [8.725, 4.254, 22.257], [10.17, 0.754, 23.776], [9.84, 2.506, 21.964], [0.816, 9.5, 23.349], [0.784, 7.682, 20.008], [8.728, 0.754, 22.254], [2.11, 0.75, 23.713], [4.662, 2.813, 14.214], [10.004, 7.464, 18.305], [2.061, 6.009, 21.763], [10.168, 7.751, 23.78], [7.313, 2.508, 21.77], [5.42, 0.854, 13.499], [2.974, 9.374, 18.102], [8.56, 2.6, 13.847], [5.35, 8.119, 13.435], [0.505, 6.784, 13.709], [1.05, 6.349, 17.886], [0.017, 9.379, 18.328], [7.722, 3.86, 15.613], [7.086, 7.437, 13.247], [6.988, 1.331, 14.826], [3.394, 2.557, 15.611], [9.068, 7.404, 16.364], [6.742, 6.165, 14.554], [8.146, 8.532, 14.076], [9.22, 9.352, 15.372], [9.046, 5.275, 17.996], [4.644, 4.96, 14.408], [1.032, 4.696, 13.665], [8.582, 10.139, 16.796], [0.618, 9.116, 15.066], [6.579, 2.368, 12.269], [0.615, 1.162, 15.036]]}, "structure_after_r2SCAN": {"cell_angstrom": [10.5, 10.5, 29.0], "elements": "O O O O Si O O Si Si Si O O Si O O O O Si Si O O O O O Si Si O Si O O O O O Si Si Si O Si Si Si Si O O O O O O Si O O O O O O O O O O Si Si Si O O Si O O Si O O O Si O O O O O Hf O O Hf O O O O Hf O O O O O O O Hf O Hf O Hf O O Hf O O Hf Hf Hf Hf O Hf Hf O O Hf O O Hf O O O O O O Hf Hf O Hf O O O O O Hf Hf Hf O O Hf O Hf O O Hf O O O Tb O Tb O O O O O Ti O Ti O O O Ti O Tb Tb O O O Ti", "tags": "1011010000011000100100010110010101111111100011011001010111101110100100012111122221221221111122111222111211122112121221212111211212122222122112221111111111111111111111", "positions_angstrom": [[9.358, 4.399, 12.614], [8.428, 9.501, 7.366], [1.273, 2.332, 9.49], [1.214, 9.014, 12.363], [6.46, 1.243, 5.889], [7.803, 6.343, 11.664], [7.334, 5.438, 5.606], [0.918, 10.482, 6.404], [5.293, 10.36, 8.134], [8.407, 6.592, 6.065], [3.147, 2.494, 5.972], [8.266, 1.986, 17.569], [4.043, 8.217, 12.698], [2.041, 4.934, 5.943], [6.105, 4.55, 7.856], [6.341, 0.931, 7.482], [5.357, 10.406, 9.741], [0.314, 2.493, 8.216], [7.405, 8.448, 8.061], [2.071, 9.703, 9.986], [0.814, 1.424, 7.126], [8.409, 8.034, 5.234], [5.873, 8.886, 7.673], [4.54, 5.198, 10.054], [0.693, 5.272, 6.81], [6.761, 10.031, 10.488], [5.826, 9.403, 17.908], [3.574, 0.929, 6.018], [9.287, 2.164, 8.609], [5.504, 2.83, 9.709], [3.861, 0.274, 7.493], [1.83, 1.056, 11.785], [2.281, 0.068, 5.506], [0.698, 9.313, 9.206], [1.321, 8.052, 13.716], [10.086, 3.959, 18.696], [3.522, 5.23, 12.564], [0.679, 6.334, 9.614], [9.241, 1.199, 9.906], [8.769, 5.072, 11.286], [2.199, 10.01, 11.579], [7.872, 6.982, 7.557], [10.147, 10.115, 5.455], [5.003, 0.852, 5.22], [6.683, 9.892, 12.025], [0.195, 7.875, 9.684], [0.218, 3.897, 7.475], [6.798, 2.696, 10.685], [3.709, 9.788, 12.229], [9.927, 5.966, 6.039], [1.153, 6.205, 8.038], [4.011, 7.423, 11.292], [7.592, 0.254, 5.229], [2.956, 7.816, 13.827], [3.555, 4.084, 7.983], [7.603, 1.083, 10.16], [2.004, 6.034, 10.469], [7.821, 3.918, 10.486], [1.046, 2.299, 11.111], [6.264, 4.364, 6.224], [3.485, 5.883, 11.095], [9.992, 10.321, 9.656], [9.922, 5.456, 10.157], [4.898, 4.13, 8.897], [9.899, 1.896, 11.231], [6.743, 2.852, 5.775], [3.355, 4.049, 6.358], [1.483, 3.643, 11.725], [0.94, 9.397, 7.608], [4.732, 4.597, 5.669], [8.635, 9.6, 5.757], [7.493, 8.836, 9.656], [4.89, 9.218, 21.666], [6.126, 7.217, 19.779], [2.872, 4.089, 15.13], [3.429, 3.889, 19.785], [8.044, 5.655, 16.054], [7.658, 0.472, 23.426], [2.36, 9.216, 21.46], [1.118, 2.218, 23.048], [7.658, 7.474, 23.438], [0.7, 0.85, 16.468], [7.658, 3.967, 23.432], [5.215, 3.972, 23.474], [6.781, 2.176, 16.229], [5.215, 7.466, 23.477], [4.894, 2.22, 21.661], [8.98, 7.082, 19.562], [8.729, 0.665, 19.756], [8.856, 3.806, 19.788], [0.93, 4.318, 19.544], [9.701, 0.297, 14.085], [6.363, 2.219, 23.055], [10.137, 9.218, 21.669], [4.72, 3.845, 18.217], [6.376, 4.075, 19.292], [7.451, 2.192, 19.414], [5.216, 0.471, 23.477], [7.609, 5.727, 21.477], [6.362, 9.218, 23.058], [5.346, 3.699, 16.295], [3.556, 7.572, 19.792], [4.454, 0.249, 17.826], [1.113, 5.719, 23.051], [2.009, 2.256, 19.338], [1.964, 9.213, 19.367], [5.786, 1.834, 18.309], [3.775, 7.468, 21.946], [6.358, 5.719, 23.058], [3.217, 2.351, 17.582], [0.985, 0.534, 19.462], [9.022, 7.47, 21.959], [2.702, 1.101, 14.536], [7.608, 9.22, 21.473], [7.428, 5.883, 19.39], [4.892, 5.72, 21.658], [10.47, 3.972, 23.479], [4.944, 0.969, 15.934], [2.412, 7.472, 23.424], [0.31, 2.671, 14.335], [10.138, 5.722, 21.665], [2.341, 5.869, 19.258], [9.878, 0.52, 18.023], [3.512, 0.57, 19.68], [3.778, 3.97, 21.943], [6.738, 6.241, 17.391], [10.672, 2.533, 18.216], [2.365, 2.221, 21.46], [4.058, 5.744, 17.962], [2.412, 3.965, 23.417], [4.981, 7.64, 18.313], [3.78, 0.469, 21.943], [9.026, 3.971, 21.958], [10.471, 0.47, 23.477], [10.141, 2.222, 21.665], [1.117, 9.216, 23.05], [1.071, 7.414, 19.703], [9.028, 0.47, 21.955], [2.411, 0.466, 23.414], [4.746, 2.721, 13.998], [10.296, 7.227, 18.02], [2.362, 5.725, 21.464], [10.469, 7.467, 23.482], [7.614, 2.224, 21.471], [5.458, 0.713, 13.51], [3.245, 9.112, 17.783], [8.749, 2.397, 13.591], [5.455, 8.083, 13.419], [0.596, 6.663, 13.562], [1.337, 6.096, 17.566], [0.299, 9.142, 18.041], [7.934, 3.683, 15.372], [7.169, 7.349, 13.112], [7.219, 1.158, 14.626], [3.543, 2.39, 15.459], [9.265, 7.242, 16.14], [6.881, 6.043, 14.383], [8.307, 8.397, 13.87], [9.39, 9.191, 15.181], [9.328, 5.024, 17.689], [4.804, 4.822, 14.319], [1.235, 4.588, 13.6], [8.746, 9.962, 16.599], [0.786, 8.974, 14.94], [6.624, 2.284, 12.192], [0.822, 0.946, 14.764]]}, "notes_on_the_results": {"known_limit": "Where our DFT code holds a lanthanide's 4f shell in the core, it uses pslibrary's PAW files with an added f projector. That projector was set by agreement with VASP, so a repeat in VASP isn't wholly independent. "}, "run_times": ["melt and quench of 2 cells with the learned potential PET-MAD, 64 runs (166 atoms): 2,041 to 7,983 s each on 4 vCPUs (AMD EPYC, Intel Xeon).", "r²SCAN relaxation in our DFT code, 128 runs (166 atoms): 125 to 1,268 s each on 16 vCPUs (AMD EPYC, Intel Xeon).", "HSE06 single point in our DFT code, 4 runs (166 atoms): 578 to 921 s each on 16 vCPUs (AMD EPYC, Intel Xeon)."]}